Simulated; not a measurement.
{"formula": "C12H9Cl4NO2", "space_group": "P-1", "property": "orbital make-up of the electronic states", "method": {"name": "r²SCAN+rVV10, with Löwdin's projections of the states", "program": "our DFT code", "known_error": "In our tests on 61 crystals, our DFT code and VASP agreed within 0.05 eV on a centre and 1 point on a share nine times in ten, but another choice of orbitals often changes a share by 10 to 60% of itself, and typically moves a centre by 0.1 eV, or by 0.3 for an early metal's d and 0.7 for a metal's p."}, "notes": ["Our DFT code projects the states on free atoms' orbitals, made orthogonal by Löwdin's method, and our own script averages over energy, so counts and shares are approximate.", "A shell's centre is the mean energy of the middle 80% of its filled states, over all its element's atoms, and its marks are the means around their 10% and 90% points. Its count includes its share of the bonds, so a formally empty shell has one too.", "Energies are from the valence-band top, and states are counted down to −12 eV. A shell may have gaps between its marks, so its centre is a mean and needn't be a level. Weight in a distant band can pull a mark far out, and the centre too.", "The shares of the highest filled and the lowest empty state are means over any states that are degenerate with them. Those within 0.3 eV can differ, since a flatter band nearby can outweigh that state.", "The rest of the states lies in shells that aren't named, such as most elements' outer s, or in no orbital, as between the atoms.", "The remaining notes are on the crystal's structure and ground state.", "In a crystal of molecules, the gap in r²SCAN+rVV10 was typically 35 to 45% narrower than by G₀W₀ in our tests."], "caution": "Some of these results are doubtful; see the notes after them.", "values": {"filled_shells": {"C 2p": {"electrons_per_atom": 2.6, "centre_eV": -4.89, "lower_mark_eV": -9.2, "upper_mark_eV": -1.3}, "H 1s": {"electrons_per_atom": 0.7, "centre_eV": -4.37, "lower_mark_eV": -9.5, "upper_mark_eV": -1.8}, "O 2p": {"electrons_per_atom": 4.6, "centre_eV": -3.16, "lower_mark_eV": -6.4, "upper_mark_eV": -0.5}, "N 2p": {"electrons_per_atom": 3.5, "centre_eV": -5.43, "lower_mark_eV": -11.0, "upper_mark_eV": -0.5}, "Cl 3p": {"electrons_per_atom": 5.0, "centre_eV": -3.08, "lower_mark_eV": -6.5, "upper_mark_eV": -1.0}}, "shares_within_0.3_eV_of_the_valence_band_top_percent": {"C 2p": 47, "Cl 3p": 39, "O 2p": 7, "N 2p": 4, "the rest": 1}, "shares_within_0.3_eV_of_the_conduction_band_bottom_percent": {"C 2p": 68, "O 2p": 24, "Cl 3p": 4, "the rest": 3}, "shares_of_the_highest_filled_state_percent": {"C 2p": 50, "Cl 3p": 45, "N 2p": 2, "O 2p": 1, "the rest": 1}, "shares_of_the_lowest_empty_state_percent": {"C 2p": 69, "O 2p": 24, "Cl 3p": 4, "the rest": 3}}, "structure": {"cell": {"a": 5.156, "b": 11.039, "c": 12.09, "alpha": 103.53, "beta": 99.73, "gamma": 102.51}, "sites": [["C", "2i", 0.0262, 0.1832, 0.45], ["C", "2i", 0.0333, 0.5995, 0.8739], ["C", "2i", 0.0435, 0.1316, 0.9035], ["C", "2i", 0.0562, 0.6967, 0.9733], ["C", "2i", 0.0501, 0.8393, 0.3535], ["C", "2i", 0.105, 0.2171, 0.0251], ["C", "2i", 0.1623, 0.4113, 0.2268], ["C", "2i", 0.1766, 0.8688, 0.4833], ["C", "2i", 0.2336, 0.7291, 0.0927], ["C", "2i", 0.2618, 0.8814, 0.2861], ["C", "2i", 0.2894, 0.2223, 0.1243], ["C", "2i", 0.3184, 0.3218, 0.2262], ["H", "2i", 0.0451, 0.2645, 0.6833], ["H", "2i", 0.0637, 0.8434, 0.6438], ["H", "2i", 0.1002, 0.2887, 0.482], ["H", "2i", 0.1117, 0.1122, 0.6595], ["H", "2i", 0.2047, 0.1452, 0.4616], ["H", "2i", 0.261, 0.9733, 0.5212], ["H", "2i", 0.3305, 0.9867, 0.307], ["H", "2i", 0.3504, 0.8268, 0.4938], ["H", "2i", 0.439, 0.8447, 0.3066], ["O", "2i", 0.1422, 0.0457, 0.8635], ["O", "2i", 0.41, 0.6813, 0.1278], ["N", "2i", 0.157, 0.8296, 0.1606], ["Cl", "2i", 0.2178, 0.5364, 0.3495], ["Cl", "2i", 0.2338, 0.4945, 0.8734], ["Cl", "2i", 0.44, 0.6617, 0.6518], ["Cl", "2i", 0.4853, 0.1156, 0.1236]], "relaxed_in": "r²SCAN+rVV10", "starting_structure": "a measured one from the Crystallography Open Database"}, "ground_state": {"method": "r²SCAN+rVV10", "program": "our DFT code", "energy_above_hull_meV_per_atom": 252, "magnetic_order": "none"}, "notes_on_the_results": {"notes": ["What a shell has below the lowest energy that is counted, as in the 2s bands of N, O and F, is left out, so its count can be short. That limit may run through a band here, so the marks and centres of N 2p may depend on it."]}, "run_times": {"this_property": ["Our DFT code, r²SCAN+rVV10 single point with density of states (56 atoms, 45 k-points, 360-point k-mesh for the density of states): 3.1 min on 16 vCPUs (AMD EPYC)."]}}